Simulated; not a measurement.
{"material": "P2₁/c Pt₅Se₄(001) on P-62m Pd₂Si(10-10)", "family": "joints between two conductors", "design": {"substrate": "Pd2Si", "film": "Pt5Se4", "fit": 1}, "method": "One abrupt interface between two stoichiometric slabs in vacuum, at 0 K, with the film strained to the substrate. Indices are on the axes of each space group's standard setting. Each crystal was relaxed beforehand in r²SCAN+rVV10 in VASP. The learned potential PET-MAD ranked its faces and endings, and with D3 chose the arrangement, and but for magnetic metals and some other magnets set the film's thinning and inner displacements and each slab's far face, which DFT holds as they are. r²SCAN+rVV10 in our DFT code (PAW, 480 eV, dipole correction) relaxed up to 6 Å on each side of the interface, and the same atoms of each slab alone, for up to three pairs of endings. The values are those of the pair whose joined cell has the lowest energy in that DFT, once their unlike far faces are allowed for. The joined cells have the same atoms, and what one far face costs more than another is taken from single points of the same method, on slabs as wide as one repeat of the ending, which have those far faces, as the potential relaxed them, under the same top.", "check_against_measurements": {"summary": "The works were compared with published values for 30 pairs. The 6 pairs of solid elements, whose values rest on estimated surface energies, were 0.27 J/m² off (root mean square), but the 24 of a metal on a carbide, nitride or boride, mostly measured as liquid drops and then raised by 28% (the median by which the solid metals' calculated surface energies exceed their liquids' measured surface tensions), were 1.3 J/m² too high on average, and their differences hardly beat predicting none (1.15 against 1.26 J/m²). The work functions of 41 faces, nearly all of elements, were 0.31 eV off, and 0.11 eV too low on average. Works between other compounds, and the distance, are unchecked. About a fifth of the library was added after this comparison: most of its magnets, ordered alloys and semimetals, every crystal of over 24 atoms, and those with Pr, Nd or a noble gas.", "properties": {"work of separation": {"bar": "missed, with an error in a change of 1.18 J/m², against a bar of 0.45 and 1.44 for predicting no change", "least_change_taken_as_resolved": "1.45 J/m²"}, "contact potential": {"bar": "missed, with an error in a change of 0.41 eV, against a bar of 0.30 and 0.82 for predicting no change", "least_change_taken_as_resolved": "0.45 eV"}}}, "warnings": ["Nothing tests how far the two crystals would react in time, or whether this interface could be grown. Other faces, endings or oxygen contents can give very different values."], "caution": "Some of these results are doubtful; see the notes after them.", "substrate": {"formula": "Pd2Si", "space_group": "P-62m", "lattice_lengths_A": [6.466, 6.466, 3.492], "face": "(10-10)", "cells_in_the_ending": 1, "outer_planes_before_relaxing": "Pd, Si at 0.3 Å, Pd at 0.7 Å, Pd₂Si at 2.2 Å", "on_the_relaxed_bare_face": "each element's outermost atom lies at a depth of 0.0 Å for Pd and 0.3 Å for Si", "bare_work_function_eV": 4.76}, "film": {"formula": "Pt5Se4", "space_group": "P2_1/c", "lattice_lengths_A": [6.603, 4.636, 11.174], "face": "(001)", "cells_in_the_ending": 1, "outer_planes_before_relaxing": "Pt, Se₂ at 0.3 Å, Pt₃ at 1.9 Å", "on_the_relaxed_bare_face": "each element's outermost atom lies at a depth of 0.0 Å for Pt and 0.0 Å for Se", "note": "The lattice lengths are the unstrained crystal's, and the bare levels the strained film's.", "bare_work_function_eV": 5.31}, "fit": "3 cells of Pt₅Se₄(001) on 4 of Pd₂Si(10-10), with [100] along [1-210], in 90.3 Å² and 189 atoms; the film is strained by +0.4% and −2.1% in the plane and +0.9% along its normal", "values": {"work_of_separation_J_per_m2": 1.83, "shortest_distance_across_A": 2.33, "contact_potential_eV": 0.55}, "standard_errors": {"work_of_separation_J_per_m2": 0.04, "contact_potential_eV": 0.01, "shortest_distance_across_A": 0.01}, "definitions": {"work_of_separation_J_per_m2": "The energy to part the interface into two relaxed slabs, with the film still strained.", "shortest_distance_across_A": "The shortest distance between an atom of the substrate and one of the film.", "contact_potential_eV": "The film's work function less the substrate's, on the bare faces that join.", "standard_errors": "Rough allowances for tied endings, a field in a slab, charge in r²SCAN's bands or a semimetal's gap on the k-mesh. They aren't statistical, and leave out the method's own error."}, "search": ["the learned potential PET-MAD, with D3's dispersion, relaxed 48 placings of 3 pairs of endings, and has a work of separation of 2.14 J/m² for this one", "Pd₂Si ends, before relaxing and in one cell of its face, in Pd, Si at 0.3 Å, Pd at 0.7 Å, Pd₂Si at 2.2 Å", "Pt₅Se₄ ends, before relaxing and in one cell of its face, in Pt, Se₂ at 0.3 Å, Pt₃ at 1.9 Å"], "other_endings": null, "bonding": "shortest distance across 2.33 Å (Pt–Si, the film's atom first); contacts within 1.17 times their covalent radii and 0.7 Å of both atoms' shortest: Pt–Si 4.4 per nm² at 2.33–2.58 Å, Se–Pd 8.9 per nm² at 2.47–3.03 Å, Pt–Pd 3.3 per nm² at 2.82–3.01 Å", "structure": {"cell_A": [[0.0, 6.466, 0.0], [-13.967, 0.0, 0.0], [0.0, 0.0, 44.8]], "symbols": "Pd Si Pd Pd Pd Si Pd Si Pd Pd Si Pd Pd Pd Si Pd Si Pd Pd Si Pd Pd Pd Si Pd Si Pd Pd Si Pd Pd Pd Si Pd Si Pd Pd Si Pd Pd Pd Si Pd Si Pd Pd Si Pd Pd Pd Si Pd Si Pd Pd Si Pd Pd Pd Si Pd Si Pd Pd Si Pd Pd Pd Si Pd Si Pd Pd Si Pd Pd Pd Si Pd Si Pd Pd Si Pd Pd Pd Si Pd Si Pd Pd Si Pd Pd Pd Si Pd Si Pd Pd Si Pd Pd Pd Si Pd Si Pd Pt Se Se Pt Pt Pt Se Se Pt Pt Se Se Pt Pt Pt Se Se Pt Pt Se Se Pt Pt Pt Se Se Pt Pt Se Se Pt Pt Pt Se Se Pt Pt Se Se Pt Pt Pt Se Se Pt Pt Se Se Pt Pt Pt Se Se Pt Pt Se Se Pt Pt Pt Se Se Pt Pt Se Se Pt Pt Pt Se Se Pt Pt Se Se Pt Pt Pt Se Se Pt", "substrate_atoms": 108, "positions_from_the_learned_potential_A": [[-10.48, 4.78, 6.59], [-8.73, 3.17, 6.85], [-8.73, 0.77, 7.06], [-10.48, 2.49, 8.55], [-8.73, 4.77, 8.72], [-10.48, 6.46, 8.53], [-8.73, 0.86, 10.06], [-8.72, 3.21, 10.49], [-10.48, 5.25, 10.86], [-10.48, 1.96, 11.98], [-8.73, 6.47, 12.32], [-8.73, 4.09, 12.7], [-10.48, 5.78, 14.18], [-8.73, 1.52, 14.18], [-10.48, 3.23, 14.18], [-8.73, 4.09, 15.67], [-8.73, 0.0, 16.05], [-10.48, 1.96, 16.39], [-10.48, 5.24, 17.5], [-8.75, 3.21, 17.86], [-8.78, 0.85, 18.31], [-10.46, 2.51, 19.82], [-8.73, 4.77, 19.65], [-10.45, 0.01, 19.87], [-8.75, 0.81, 21.42], [-8.58, 3.18, 21.51], [-10.37, 4.74, 21.9], [-6.99, 4.78, 6.59], [-5.24, 3.17, 6.85], [-5.24, 0.77, 7.06], [-6.98, 2.49, 8.55], [-5.24, 4.77, 8.72], [-6.99, 6.46, 8.53], [-5.24, 0.86, 10.06], [-5.23, 3.21, 10.49], [-6.98, 5.25, 10.86], [-6.98, 1.96, 11.98], [-5.24, 6.47, 12.32], [-5.24, 4.09, 12.7], [-6.98, 5.78, 14.18], [-5.24, 1.52, 14.18], [-6.98, 3.23, 14.18], [-5.24, 4.09, 15.67], [-5.24, 0.0, 16.05], [-6.98, 1.96, 16.39], [-7.0, 5.29, 17.48], [-5.21, 3.2, 17.85], [-5.23, 0.85, 18.31], [-7.01, 2.5, 19.68], [-5.31, 4.75, 19.62], [-7.01, 0.03, 19.81], [-5.2, 0.82, 21.31], [-5.41, 3.22, 21.55], [-6.97, 5.06, 21.8], [-3.5, 4.78, 6.59], [-1.75, 3.17, 6.85], [-1.75, 0.77, 7.06], [-3.49, 2.49, 8.55], [-1.75, 4.77, 8.72], [-3.49, 6.46, 8.53], [-1.75, 0.86, 10.06], [-1.74, 3.21, 10.49], [-3.49, 5.25, 10.86], [-3.49, 1.96, 11.98], [-1.75, 6.47, 12.32], [-1.75, 4.09, 12.7], [-3.49, 5.78, 14.18], [-1.75, 1.52, 14.18], [-3.49, 3.23, 14.18], [-1.75, 4.09, 15.67], [-1.75, 0.0, 16.05], [-3.49, 1.96, 16.39], [-3.5, 5.24, 17.51], [-1.74, 3.21, 17.86], [-1.75, 0.86, 18.32], [-3.51, 2.53, 19.78], [-1.74, 4.78, 19.62], [-3.51, 6.44, 19.79], [-1.79, 0.77, 21.32], [-1.73, 3.2, 21.42], [-3.55, 4.81, 21.71], [-0.0, 4.78, 6.59], [-12.22, 3.17, 6.85], [-12.22, 0.77, 7.06], [-0.0, 2.49, 8.55], [-12.22, 4.77, 8.72], [-0.0, 6.46, 8.53], [-12.22, 0.86, 10.06], [-12.21, 3.21, 10.49], [-0.0, 5.25, 10.86], [0.0, 1.96, 11.98], [-12.22, 6.47, 12.32], [-12.22, 4.09, 12.7], [0.0, 5.78, 14.18], [-12.22, 1.52, 14.18], [0.0, 3.23, 14.18], [-12.22, 4.09, 15.67], [-12.22, 0.0, 16.05], [0.0, 1.96, 16.39], [-13.95, 5.25, 17.52], [-12.18, 3.23, 17.88], [-12.19, 0.87, 18.32], [-13.95, 2.52, 19.8], [-12.17, 4.8, 19.68], [-13.95, 0.02, 19.81], [-12.22, 0.77, 21.36], [-12.22, 3.2, 21.45], [-0.05, 4.92, 21.76], [-13.23, 2.7, 38.21], [-0.67, 4.64, 38.21], [-2.5, 0.75, 38.11], [-2.32, 3.81, 36.52], [-0.87, 1.6, 36.48], [-13.23, 5.95, 36.54], [-13.08, 2.52, 34.96], [-0.96, 5.09, 34.96], [-2.39, 0.55, 34.63], [-0.06, 3.8, 32.92], [-12.63, 5.75, 32.61], [-1.45, 1.84, 32.55], [-1.6, 4.87, 31.04], [-12.46, 2.72, 31.02], [-0.05, 0.58, 30.99], [-0.2, 3.61, 29.49], [-2.99, 6.17, 29.42], [-1.59, 1.66, 29.11], [-13.2, 4.89, 27.43], [-0.63, 0.38, 27.11], [-2.56, 2.91, 27.06], [-2.37, 6.0, 25.6], [-0.83, 3.83, 25.6], [-13.28, 1.67, 25.47], [-13.14, 4.71, 24.08], [-1.04, 0.8, 23.85], [-2.4, 2.82, 23.62], [-3.92, 2.7, 38.21], [-5.33, 4.64, 38.21], [-7.16, 0.75, 38.11], [-6.97, 3.81, 36.52], [-5.53, 1.6, 36.48], [-3.92, 5.95, 36.54], [-3.77, 2.52, 34.96], [-5.62, 5.09, 34.96], [-7.05, 0.55, 34.63], [-4.72, 3.8, 32.92], [-3.32, 5.75, 32.61], [-6.11, 1.84, 32.55], [-6.26, 4.87, 31.04], [-3.15, 2.72, 31.02], [-4.71, 0.58, 30.99], [-4.85, 3.61, 29.49], [-7.64, 6.17, 29.42], [-6.25, 1.66, 29.11], [-3.94, 4.88, 27.43], [-5.33, 0.36, 27.1], [-7.23, 2.89, 27.03], [-7.05, 5.97, 25.55], [-5.53, 3.8, 25.56], [-3.99, 1.68, 25.48], [-3.82, 4.76, 24.14], [-5.66, 0.81, 23.84], [-7.07, 2.8, 23.47], [-8.57, 2.7, 38.21], [-9.98, 4.64, 38.21], [-11.81, 0.75, 38.11], [-11.63, 3.81, 36.52], [-10.18, 1.6, 36.48], [-8.58, 5.95, 36.54], [-8.43, 2.52, 34.96], [-10.28, 5.09, 34.96], [-11.7, 0.55, 34.63], [-9.38, 3.8, 32.92], [-7.98, 5.75, 32.61], [-10.76, 1.84, 32.55], [-10.92, 4.87, 31.04], [-7.81, 2.72, 31.02], [-9.36, 0.58, 30.99], [-9.51, 3.61, 29.49], [-12.3, 6.17, 29.42], [-10.9, 1.66, 29.11], [-8.57, 4.89, 27.43], [-9.95, 0.39, 27.06], [-11.86, 2.91, 27.04], [-11.66, 5.99, 25.53], [-10.13, 3.82, 25.58], [-8.62, 1.68, 25.4], [-8.49, 4.75, 24.01], [-10.27, 0.82, 23.71], [-11.7, 2.78, 23.67]], "relaxed_positions_A": [[-10.48, 4.78, 6.59], [-8.73, 3.17, 6.85], [-8.73, 0.77, 7.06], [-10.48, 2.49, 8.55], [-8.73, 4.77, 8.72], [-10.48, 6.46, 8.53], [-8.73, 0.86, 10.06], [-8.72, 3.21, 10.49], [-10.48, 5.25, 10.86], [-10.48, 1.96, 11.98], [-8.73, 6.47, 12.32], [-8.73, 4.09, 12.7], [-10.48, 5.78, 14.18], [-8.73, 1.52, 14.18], [-10.48, 3.23, 14.18], [-8.73, 4.09, 15.67], [-8.73, 0.0, 16.05], [-10.48, 1.96, 16.39], [-10.49, 5.28, 17.51], [-8.76, 3.22, 17.85], [-8.77, 0.87, 18.32], [-10.46, 2.54, 19.82], [-8.72, 4.77, 19.64], [-10.47, -0.0, 19.86], [-8.72, 0.79, 21.37], [-8.6, 3.15, 21.5], [-10.4, 4.71, 21.86], [-6.99, 4.78, 6.59], [-5.24, 3.17, 6.85], [-5.24, 0.77, 7.06], [-6.98, 2.49, 8.55], [-5.24, 4.77, 8.72], [-6.99, 6.46, 8.53], [-5.24, 0.86, 10.06], [-5.23, 3.21, 10.49], [-6.98, 5.25, 10.86], [-6.98, 1.96, 11.98], [-5.24, 6.47, 12.32], [-5.24, 4.09, 12.7], [-6.98, 5.78, 14.18], [-5.24, 1.52, 14.18], [-6.98, 3.23, 14.18], [-5.24, 4.09, 15.67], [-5.24, 0.0, 16.05], [-6.98, 1.96, 16.39], [-6.99, 5.33, 17.48], [-5.22, 3.22, 17.85], [-5.21, 0.88, 18.34], [-7.0, 2.51, 19.68], [-5.28, 4.76, 19.64], [-7.0, 0.02, 19.79], [-5.26, 0.83, 21.33], [-5.39, 3.22, 21.55], [-7.01, 5.0, 21.79], [-3.5, 4.78, 6.59], [-1.75, 3.17, 6.85], [-1.75, 0.77, 7.06], [-3.49, 2.49, 8.55], [-1.75, 4.77, 8.72], [-3.49, 6.46, 8.53], [-1.75, 0.86, 10.06], [-1.74, 3.21, 10.49], [-3.49, 5.25, 10.86], [-3.49, 1.96, 11.98], [-1.75, 6.47, 12.32], [-1.75, 4.09, 12.7], [-3.49, 5.78, 14.18], [-1.75, 1.52, 14.18], [-3.49, 3.23, 14.18], [-1.75, 4.09, 15.67], [-1.75, 0.0, 16.05], [-3.49, 1.96, 16.39], [-3.49, 5.29, 17.51], [-1.76, 3.23, 17.86], [-1.76, 0.9, 18.35], [-3.51, 2.53, 19.85], [-1.73, 4.78, 19.63], [-3.5, 6.45, 19.85], [-1.78, 0.8, 21.36], [-1.69, 3.22, 21.47], [-3.52, 4.78, 21.74], [-0.0, 4.78, 6.59], [-12.22, 3.17, 6.85], [-12.22, 0.77, 7.06], [-0.0, 2.49, 8.55], [-12.22, 4.77, 8.72], [-0.0, 6.46, 8.53], [-12.22, 0.86, 10.06], [-12.21, 3.21, 10.49], [-0.0, 5.25, 10.86], [0.0, 1.96, 11.98], [-12.22, 6.47, 12.32], [-12.22, 4.09, 12.7], [0.0, 5.78, 14.18], [-12.22, 1.52, 14.18], [0.0, 3.23, 14.18], [-12.22, 4.09, 15.67], [-12.22, 0.0, 16.05], [0.0, 1.96, 16.39], [-13.96, 5.32, 17.5], [-12.2, 3.24, 17.88], [-12.2, 0.9, 18.33], [-13.95, 2.52, 19.83], [-12.21, 4.8, 19.67], [-13.96, 0.04, 19.84], [-12.19, 0.79, 21.35], [-12.27, 3.21, 21.48], [-0.03, 4.97, 21.8], [-13.23, 2.64, 38.25], [-0.67, 4.58, 38.24], [-2.5, 0.69, 38.14], [-2.32, 3.74, 36.56], [-0.87, 1.54, 36.52], [-13.23, 5.89, 36.58], [-13.09, 2.46, 35.0], [-0.96, 5.03, 34.99], [-2.39, 0.49, 34.66], [-0.06, 3.73, 32.96], [-12.63, 5.69, 32.65], [-1.45, 1.78, 32.58], [-1.61, 4.8, 31.08], [-12.46, 2.66, 31.06], [-0.05, 0.52, 31.02], [-0.2, 3.54, 29.53], [-2.99, 6.1, 29.45], [-1.59, 1.6, 29.14], [-13.21, 4.85, 27.46], [-0.61, 0.35, 27.14], [-2.56, 2.86, 27.13], [-2.35, 5.93, 25.64], [-0.84, 3.74, 25.66], [-13.26, 1.63, 25.49], [-13.16, 4.62, 24.14], [-1.04, 0.73, 23.89], [-2.39, 2.75, 23.66], [-3.92, 2.64, 38.25], [-5.33, 4.58, 38.24], [-7.16, 0.69, 38.14], [-6.97, 3.74, 36.56], [-5.53, 1.54, 36.52], [-3.92, 5.89, 36.58], [-3.77, 2.46, 35.0], [-5.62, 5.03, 34.99], [-7.05, 0.49, 34.66], [-4.72, 3.73, 32.96], [-3.32, 5.69, 32.65], [-6.11, 1.78, 32.58], [-6.26, 4.8, 31.08], [-3.15, 2.66, 31.06], [-4.71, 0.52, 31.02], [-4.85, 3.54, 29.53], [-7.64, 6.1, 29.45], [-6.25, 1.6, 29.14], [-3.94, 4.83, 27.47], [-5.31, 0.34, 27.14], [-7.23, 2.85, 27.06], [-7.02, 5.93, 25.61], [-5.52, 3.74, 25.59], [-3.96, 1.63, 25.52], [-3.81, 4.69, 24.2], [-5.63, 0.77, 23.89], [-7.04, 2.73, 23.48], [-8.57, 2.64, 38.25], [-9.98, 4.58, 38.24], [-11.82, 0.69, 38.14], [-11.63, 3.74, 36.56], [-10.18, 1.54, 36.52], [-8.58, 5.89, 36.58], [-8.43, 2.46, 35.0], [-10.28, 5.03, 34.99], [-11.7, 0.49, 34.66], [-9.38, 3.73, 32.96], [-7.98, 5.69, 32.65], [-10.76, 1.78, 32.58], [-10.92, 4.8, 31.08], [-7.81, 2.66, 31.06], [-9.36, 0.52, 31.02], [-9.51, 3.54, 29.53], [-12.3, 6.1, 29.45], [-10.9, 1.6, 29.14], [-8.57, 4.84, 27.46], [-9.94, 0.35, 27.07], [-11.84, 2.87, 27.07], [-11.65, 5.93, 25.56], [-10.13, 3.76, 25.58], [-8.6, 1.64, 25.4], [-8.44, 4.71, 24.06], [-10.3, 0.74, 23.72], [-11.7, 2.72, 23.68]], "largest_force_eV_per_A": 0.028}, "notes_on_the_results": {"warnings": ["The comparison with measurements ranked the pairs of endings by their works of separation less the learned potential's costs of cutting their faces, and wasn't repeated with this ranking.", "Another pair of endings ties with the first in this ranking, so its values could have come first."], "why_null": "Values of other_endings that aren't known to be sound are left out."}, "run_times": ["structure search with the learned potential PET-MAD and D3 (189 atoms): 343 s on 16 vCPUs (AMD EPYC).", "r²SCAN+rVV10 relaxation of a slab in our DFT code, 7 runs (81 to 189 atoms): 118 to 1,663 s each on 16 vCPUs (AMD EPYC).", "r²SCAN+rVV10 single point of a slab in our DFT code, 7 runs (81 to 189 atoms): 68 to 2,724 s each on 16 vCPUs (AMD EPYC, Intel Xeon).", "r²SCAN+rVV10 single points of two or three slabs that differ in their far faces, for the ranking, in our DFT code, 2 runs (27 to 36 atoms): 296 to 324 s each on 16 vCPUs (Intel Xeon)."]}